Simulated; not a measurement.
{"formula": "EuVO4", "space_group": "I4_1/amd", "property": "band gap and magnetic moments under pressure", "method": {"name": "r²SCAN, from cells of slightly less and more volume with the shape and atoms relaxed, at 0 K", "program": "dft", "known_error": "In our tests of r²SCAN on nine mostly stiff crystals without moments, the gap's dE/d ln V was on average 1.0 eV from the measured one and its dE/dP 7 meV per GPa, though a soft crystal's error per GPa can be many times that, and those tests say nothing of a magnet's slopes."}, "notes": ["The remaining notes are on the crystal's structure and ground state.", "r²SCAN puts Eu's filled 4f levels too high, which narrows the gap of a compound of divalent Eu or closes it, and its volume can be 5% too small. It also binds trivalent Eu too weakly, by about 0.6 eV for each Eu atom beyond its usual error, in our test against measurement.", "Beside the open 4f shell of trivalent Ce, Eu or Yb, the gap in r²SCAN usually opens at the 4f levels, and was 4 to 8 times too narrow in our tests on five oxides.", "r²SCAN can choose the wrong magnetic order, or give one to a crystal that really has none."], "caution": "The crystal's structure or ground state is in some doubt; see the notes after the results.", "structure": {"origin_choice": 2, "cell": {"a": 7.247, "c": 6.36}, "sites": [["Eu", "4a", 0, 0.75, 0.125], ["V", "4b", 0, 0.25, 0.375], ["O", "16h", 0, 0.0685, 0.2036]], "relaxed_in": "r²SCAN", "starting_structure": "a calculated one from the Materials Project"}, "values": {"gap_slope_with_pressure_meV_per_GPa": 15.7, "gap_slope_with_log_volume_eV": -1.89, "least_direct_gap_slope_with_log_volume_eV": -2.09, "log_moment_slope_with_log_volume": 0.16, "hydrostatic_bulk_modulus_GPa": 121}, "measured": ["The measured bulk modulus is 119 GPa, by x-ray diffraction under pressure (Paszkowicz et al., Journal of Alloys and Compounds, 2015).", "A bulk modulus that is fitted to volumes under pressure depends on how fast the fit lets it rise with pressure, and can be off by several per cent. At room temperature it also tends to lie below its value at 0 K.", "Measured: bulk modulus 119 GPa (powder, high-pressure X-ray diffraction in methanol-ethanol-water)."], "ground_state": {"method": "r²SCAN", "program": "dft", "energy_above_hull_meV_per_atom": 0, "band_gap_eV": 0.5, "magnetic_order": "ferromagnetic", "kind_of_order_is_decided_in_this_method": false}, "notes_on_the_results": {"notes": ["With 2% less and more volume (steps of 0.02 in ln V), and the shape and atoms relaxed, in the same magnetic order, the pressure changes by +2.56 and −2.27 GPa, which is a bulk modulus of 121 GPa. Each 1% of volume changes a by 0.41% and c by 0.19%.", "The r²SCAN gap changes by +36 meV when squeezed and by −40 meV when stretched, so dE/d ln V is −1.89 eV and dE/dP is 15.7 meV per GPa.", "The least direct gap changes by +40 meV when squeezed and by −43 meV when stretched, so its dE/d ln V is −2.09 eV and its dE/dP is 17.3 meV per GPa.", "The integral of the spin density's size, which is 1.03 μB per atom, changes by −0.29% when squeezed and by +0.34% when stretched, so d ln m/d ln V is 0.16. The net moment doesn't change.", "The remaining notes are on the crystal's structure and ground state.", "Its Eu has a moment of about 6 μB, which marks it as trivalent, or nearly so. The real trivalent ion has no moment in its ground state, since its orbital moment, which is left out here, cancels its spin. r²SCAN also puts its one empty majority-spin 4f level at or just above the Fermi level, which closes any real gap or makes it far too narrow.", "The magnetic order is undecided, since the lowest states are too close to rank with confidence.", "The gap depends on the order: in r²SCAN and on the same k-points, another state, with opposed spins and no net moment, has a gap that is 0.17 eV wider.", "A distortion to a lower symmetry strains the crystal by up to 0.5% and shifts atoms by up to 0.02 Å, which is averaged out in the structure that is given."]}, "run_times": {"this_property": ["r²SCAN relaxation in a fixed cell, 6 runs (12 atoms, 6×6×6 k-mesh, spin-polarised): from 12 s (1 step) to 23 s (4 steps) on 16 vCPUs (AMD EPYC), summing to 1.8 min.", "r²SCAN single point with band energies, 3 runs (12 atoms, 6×6×6 k-mesh, spin-polarised): from 12 s (bands at 56 k-points) to 14 s (bands at 37 k-points) on 16 vCPUs (AMD EPYC), summing to 38 s.", "Together these used 39 vCPU-minutes."]}}